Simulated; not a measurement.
{"formula": "RbPHS3", "space_group": "C2/m", "property": "spin–orbit splittings at the band edges", "method": {"name": "r²SCAN with spin–orbit coupling", "program": "dft", "known_error": "In our tests on 11 semiconductors with no atom heavier than tellurium, r²SCAN's split-off energies were typically 5% under the measured ones (in Carrier and Wei, arXiv:cond-mat/0403409), while its gaps are usually too narrow, and its spin splittings have had only one test against measurement (Sakano et al., arXiv:1205.3005)."}, "notes": ["The bands, and so the gap, were made self-consistent with spin–orbit coupling, with no atom moved.", "The crystal has an inversion, which with time reversal keeps every level twofold, so no band's spins are split.", "Coordinates of k are in the reciprocal axes of the conventional cell.", "The remaining notes are on the crystal's structure and ground state.", "The gap in r²SCAN is typically 20 to 30% too narrow, by our tests."], "values": {"r²SCAN_gap_without_the_coupling_eV": 2.62, "r²SCAN_gap_with_the_coupling_eV": 2.62, "valence_top_at": "zone-boundary point k = (0, 0, 0.5)", "conduction_bottom_at": "Γ", "valence_spin_splitting_meV": 0, "valence_spin_splitting_coefficient_α_eV_Å": 0, "conduction_spin_splitting_meV": 0, "conduction_spin_splitting_coefficient_α_eV_Å": 0}, "structure": {"cell": {"a": 12.401, "b": 7.127, "c": 6.65, "beta": 103.97}, "sites": [["Rb", "4i", 0.1966, 0, 0.6951], ["P", "4i", 0.4721, 0, 0.3249], ["H", "4g", 0, 0.2741, 0], ["S", "4i", 0.3077, 0, 0.2341], ["S", "8j", 0.0476, 0.2618, 0.2523]], "relaxed_in": "r²SCAN", "starting_structure": "a calculated one from the Alexandria database"}, "ground_state": {"method": "r²SCAN", "program": "dft", "energy_above_hull_meV_per_atom": 0, "magnetic_order": "none"}, "notes_on_the_results": {"notes": ["Without the coupling, neither edge is a threefold level that lies clear of the other bands, so no split-off energy is given."]}, "run_times": {"this_property": ["r²SCAN+SOC single point with band energies (12 atoms, 48 k-points, with a search for the band edges over many further k-points): 5 s on 16 vCPUs (AMD EPYC)."]}}